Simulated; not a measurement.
{"formula": "Mg6Pd2Sn", "space_group": "Immm", "property": "Mössbauer parameters", "of": {"nucleus": "119Sn"}, "method": {"name": "r²SCAN", "program": "dft", "known_error": "In our tests its isomer shifts missed 27 measured ones by 0.12 mm/s on average, and its splittings were typically a quarter off, and too large for tin(II)."}, "notes": ["The parameters are for atoms at rest. Velocities are for the γ ray of 23.87 keV. The splitting has the sign of eQVzz, for the excited level's tabulated quadrupole moment Q of −132 mb (Stone, IAEA, INDC(NDS)-0833, 2021). A site's number counts its element's sites in the structure's order.", "The isomer shift is against CaSnO₃ or SnO₂, from the density at the nucleus by a straight line that is fitted to the measured shifts of 27 sites. How well it ranks similar crystals hasn't been tested.", "Spin–orbit coupling is left out, which can move the gradients at and beside Sn. In our tests it moved some heavy elements' by next to nothing, and Bi's in Bi₂Se₃ by over half."], "values": {"sites": {"Sn1": {"isomer_shift_mm_per_s": 1.86, "quadrupole_splitting_mm_per_s": -0.37, "Vzz_1e21_V_per_m2": 4.1, "asymmetry": 0.79, "Vzz_axis": "along b"}, "Sn2": {"isomer_shift_mm_per_s": 2.05, "quadrupole_splitting_mm_per_s": -0.23, "Vzz_1e21_V_per_m2": 2.76, "asymmetry": 0.24, "Vzz_axis": "along a"}}, "mean_isomer_shift_mm_per_s": 1.96}, "structure": {"cell": {"a": 8.509, "b": 8.912, "c": 9.68}, "sites": [["Mg", "8l", 0, 0.1952, 0.1611], ["Mg", "8m", 0.2919, 0, 0.2496], ["Mg", "8n", 0.3178, 0.2936, 0], ["Pd", "4e", 0.1732, 0, 0], ["Pd", "4i", 0, 0, 0.3591], ["Sn", "2b", 0, 0.5, 0.5], ["Sn", "2d", 0.5, 0, 0.5]], "relaxed_in": "r²SCAN", "starting_structure": "a calculated one from the Alexandria database"}, "ground_state": {"method": "r²SCAN", "program": "dft", "energy_above_hull_meV_per_atom": 58, "magnetic_order": "none"}, "notes_on_the_results": {"notes": ["At Sn1, a coarser mesh of k-points changes the quadrupole splitting by 0.04 mm/s.", "By Löwdin's projections, Sn1's valence shell holds 1.71 s and 4.03 p electrons, of which the p orbital along the axis of Vzz holds 1.32 electrons, and the two across it 1.35 each on average; Sn2's valence shell holds 1.80 s and 4.25 p electrons, of which the p orbital along the axis of Vzz holds 1.37 electrons, and the two across it 1.44 each on average. These counts move charge from anions to cations, so they compare only between sites with like neighbours, and to about 0.03 electron. In our tests an imbalance of under 0.2 electron followed the gradient poorly. In a few test crystals an s electron was worth about +3.6 mm/s of shift, and a p electron −0.4."]}, "run_times": {"this_property": ["r²SCAN single point with electric field gradients, 2 runs (18 atoms): 16 s (256 k-points) and 41 s (8×8×8 k-mesh) on 16 vCPUs (Intel Xeon).", "r²SCAN single point (18 atoms, 256 k-points): 28 s on 16 vCPUs (Intel Xeon).", "Together these used 23 vCPU-minutes."]}}